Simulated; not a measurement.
{"step": "N2H4* + CH3O* → CH3OH* + NH2NH*", "face": "ε-TaN(10-11)", "about": "Part of a network of reactions for the thermal atomic layer deposition of TaN on itself. The slab was cut from the crystal at rev-vdW-DF2's lattice (a = 5.210, c = 2.913 Å), and is 9.2 Å thick, with its lowest 58% of atoms held and N outermost. In rev-vdW-DF2 it had the lowest surface energy of 12 endings with the film's own formula, of 4 low-index faces that aren't polar, each in its smallest cell. In rev-vdW-DF2's tests of this slab with Cl, CO and an adatom, a finer k-mesh than the energies' moved an energy of adsorption by up to 0.02 eV (0.7%), a wider cell (where the site was the same) by 0.006 eV (0.3%), and more held layers by 0.03 eV (1.1%), where the percentages are of those energies' mean size. Vibrations are taken on a rigid slab, so by the reduced mass the stretch of a bond to one of its N, other than H's, can be a quarter or more too low. The film is taken to be this form of the crystal, though it may grow in another, or be amorphous.", "method": "Plane-wave PAW DFT in our DFT code. rev-vdW-DF2 made the structures and vibrations, from starts that learned potentials proposed, and r²SCAN+rVV10, optB88-vdW and RPBE are single points on those structures. optB88-vdW is close kin to rev-vdW-DF2, so their agreement shows little, and RPBE has no dispersion, so it binds large fragments too weakly. A star marks what is adsorbed. Each fragment is alone in its cell on a clean face, where a film that grows is crowded and rough. Energies are electronic, with no zero-point energy unless they say so. The slab is Ta48N48, with its lowest 56 atoms held, in a cell of 1.12 nm² by 25 Å, with a dipole correction. Its k-mesh is 2×2 shifted for structures and 3×3 shifted for energies, which are extrapolated from a Gaussian smearing of 0.2 eV. Each energy had a search for lower electronic states. rev-vdW-DF2's also tested for a magnet, and the other methods have spin only where it found one. Wavenumbers are with the slab held still, so by the reduced mass the stretch of a bond to one of its atoms is too low, by up to about half where that atom is much the lighter. Reactants and products are each at their lowest found, and apart, from runs that aren't among those timed here. Atoms count as bonded within 1.22 times the sum of their covalent radii plus 0.1 Å, and hollows of different stacking aren't told apart.", "search": "The learned potential PET-MAD began 18 scans and 40 guesses with the bonds half made, and refined the lowest, which it also tried at 24 other places. Another learned potential climbed from 32 copies of the lowest tops. DFT tried 2 of the lowest paths, and a lower one may exist. Moves between sites and conformers are taken to be faster than the step. One calculator jumped between all these structures, which is the likely cause of any warning on its trajectory's energy.", "known_errors": ["Against 15 barriers of small molecules on Ru, Rh, Ir and NiAl, derived from measurements (three are those of functionals that match molecular beams, one of them RPBE), the mean absolute error was 0.41 eV (46% of the mean size) in rev-vdW-DF2, 0.50 (55%) in r²SCAN+rVV10, 0.35 (39%) in optB88-vdW and 0.16 (18%) in RPBE. On average rev-vdW-DF2 put the 7 from the gas 0.56 eV (77%) too low, the 5 splittings on the surface 0.29 eV (31%) too low and the 3 recombinations 0.28 eV (22%) too high. In rev-vdW-DF2, 29 differences between them of over 0.2 eV (0.87 on average) were 58% off, and 86% had the right sign. So rev-vdW-DF2 missed our pass mark (0.2 eV and 25%, with differences under 50% off and 85% right in sign). RPBE met it. Trends between faces are barely tested. No measured case had a halogen, a precursor or a large ligand, or was on Mo or a silicide.", "A random 162 steps were searched again on PET-MAD alone, about three times as hard and from another seed. In rev-vdW-DF2 its top was over 0.1 eV lower (about 14% of a typical barrier) in 24, and that much higher in 11. Only 10 of the lower ones were converged saddles that lead to the products, and those were at most 0.5 eV lower.", "As a test of the program alone, VASP made r²SCAN+rVV10 single points on the same structures for 1099 steps of smaller fragments without spin. Its barriers differed from our DFT code's by a mean 0.004 eV (0.6% of their mean size), and by at most 0.03."], "outcome": "The top is a saddle that was converged on DFT's forces, with a negative curvature along its mode. DFT relaxations from its two sides gave the structures before and after it. Those could stop at 0.05 eV/Å, so either may be a shelf and no true minimum.", "top_above_the_reactants_eV": {"r²SCAN+rVV10": 1.17, "RPBE": 1.02}, "reaction_energy_eV": {"rev-vdW-DF2": 0.34, "r²SCAN+rVV10": 0.36, "optB88-vdW": 0.35, "RPBE": 0.24, "range": "0.12 eV, 37% of their mean size (0.02 eV without RPBE)", "signs": "agree"}, "rates": {"about": "By transition-state theory, at kT/h over the highest in free energy of the top and the two sides, with no tunnelling, diffusion or count of equivalent paths. Where two fragments meet, a constant is per site, and is to be multiplied by both coverages. The adsorbate's atoms vibrate harmonically on a rigid slab, with imaginary modes and those under 50 cm⁻¹ raised to that, which understates the entropy of what is loosely bound.", "°C": [200, 300, 400], "forward": {"rev-vdW-DF2_zero_point_change_to_the_top_eV": -0.16, "rev-vdW-DF2_prefactor_over_the_top_at_300_°C_per_s": "4.8e+12", "log10_rate_constant_per_s": {"rev-vdW-DF2": [2.4, 4.3, 5.5], "r²SCAN+rVV10": [1.8, 3.8, 5.1], "optB88-vdW": [2.3, 4.2, 5.5], "RPBE": [3.5, 5.1, 6.3], "range": [1.7, 1.3, 1.2], "range_without_RPBE": [0.6, 0.5, 0.4]}}, "backward": {"rev-vdW-DF2_zero_point_change_to_the_top_eV": -0.13, "rev-vdW-DF2_prefactor_over_the_top_at_300_°C_per_s": "1.7e+12", "log10_rate_constant_per_s": {"rev-vdW-DF2": [5.3, 6.5, 7.4], "r²SCAN+rVV10": [4.9, 6.2, 7.1], "optB88-vdW": [5.3, 6.6, 7.4], "RPBE": [5.3, 6.5, 7.4], "range": [0.4, 0.4, 0.3], "range_without_RPBE": [0.4, 0.4, 0.3]}}}, "in_rev-vdW-DF2": {"apart": {"N2H4*": "N to 1 Ta (×2)", "CH3O*": "O to 2 Ta", "CH3OH*": "O to 1 Ta", "NH2NH*": "N to 2 Ta; N to 1 Ta"}, "along_the_path": {"before": {"eV_against_the_top_on_the_structures_mesh": -1.04, "parting_N1–H3_Å": 1.03, "forming_H3–O11_Å": 3.38, "bonded": "N to 1 Ta (×2); O to 1 Ta"}, "top": {"eV_against_the_top_on_the_structures_mesh": 0.0, "parting_N1–H3_Å": 1.31, "forming_H3–O11_Å": 1.25, "bonded": "N to 1 Ta (×2); O to 1 Ta"}, "after": {"eV_against_the_top_on_the_structures_mesh": -0.59, "parting_N1–H3_Å": 4.3, "forming_H3–O11_Å": 0.99, "bonded": "N to 2 Ta; N to 1 Ta; O to 1 Ta"}}, "at_the_top": {"bonds_to_the_slab_Å": {"N1–Ta(s)": [2.29], "N4–Ta(s)": [2.37], "O11–Ta(s)": [2.12]}, "own_bonds_Å": {"N1–H3": 1.31, "N1–N4": 1.48, "H3–O11": 1.25, "C7–O11": 1.44}, "bader_charge_e": -0.63, "bader_charges_e": {"N1": -0.84, "N4": -0.78, "C7": 0.46, "O11": -1.13}, "work_function_eV": {"clean": 4.28, "with_it": 3.47}, "d_band_centre_of_the_bonded_atoms_when_clean_eV": 0.84, "largest_move_of_a_slab_atom_Å": 0.12, "wavenumbers_cm-1": "1108i 84 120 140 165 195 215 279 319 356 397 442 613 787 887 1004 1120 1133 1148 1170 1278 1391 1423 1436 1440 1558 1750 2920 2975 2992 3010 3271 3354", "structure_Å": "N1 0.00 0.00 1.02; H2 1.01 -0.08 0.74; H3 0.04 -1.18 1.59; N4 -0.02 1.42 1.43; H5 0.42 1.53 2.36; H6 -1.01 1.69 1.50; C7 -0.64 -3.10 2.33; H8 -0.62 -2.70 3.36; H9 -0.38 -4.17 2.35; H10 -1.65 -2.99 1.90; O11 0.33 -2.39 1.54; Ta(s) -1.29 -0.26 -0.86; Ta(s) 0.96 2.39 -0.50; Ta(s) 0.94 -2.81 -0.45"}}, "run_times": ["a search for a fragment's poses with the learned potential PET-MAD (102 atoms): 249 s on 16 vCPUs (AMD EPYC).", "a search for a step's saddles with the learned potential PET-MAD (107 atoms): 1,825 s on 16 vCPUs (AMD EPYC).", "rev-vdW-DF2 search for a saddle and its ends in our DFT code, with the learned potential PET-MAD choosing the steps (107 atoms): 5,116 s on 16 vCPUs (AMD EPYC).", "rev-vdW-DF2 relaxation of a slab in our DFT code (96 atoms): 72 s on 16 vCPUs (AMD EPYC).", "rev-vdW-DF2 single point on a slab in our DFT code, with a search for lower electronic states, 3 runs (96 to 107 atoms): 51 to 1,118 s each on 16 vCPUs (Intel Xeon).", "r²SCAN+rVV10 single point on a slab in our DFT code, with a search for lower electronic states, 2 runs (96 to 107 atoms): 276 to 514 s each on 16 vCPUs (AMD EPYC, Intel Xeon).", "optB88-vdW single point on a slab in our DFT code, with a search for lower electronic states, 2 runs (96 to 107 atoms): 78 to 220 s each on 16 vCPUs (AMD EPYC, Intel Xeon).", "RPBE single point on a slab in our DFT code, with a search for lower electronic states, 2 runs (96 to 107 atoms): 124 to 153 s each on 16 vCPUs (AMD EPYC, Intel Xeon).", "searches for saddles and their ends with a learned potential, and not DFT (107 atoms): 28 s on one shared H100.", "rev-vdW-DF2 force constants of an adsorbate by finite differences in our DFT code, 2 runs (107 atoms): 1,348 to 1,661 s each on 16 vCPUs (Intel Xeon)."]}